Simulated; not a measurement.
{"formula": "MgAl2O4", "space_group": "Fd-3m", "property": "the cohesive energy, and the share of it that comes from correlation", "method": {"name": "AFQMC on cohesion, starting from the crystal as relaxed in r²SCAN", "program": "Our DFT code; VASP 6.6.1", "as_run": ["Our DFT code calculated the energy by auxiliary-field quantum Monte Carlo (AFQMC) for the structure that r²SCAN relaxed, in a supercell of 14 atoms at one k-point, with a basis made from PBEsol's orbitals. VASP carried it to the infinite crystal by the random-phase approximation (RPA) on Hartree–Fock orbitals."], "by_quantity": ["cohesive energy: AFQMC"], "in_general": "Auxiliary-field quantum Monte Carlo (AFQMC), without a constraint, in a supercell of up to 168 electrons, carried to the infinite crystal by Hartree–Fock and the random-phase approximation (RPA). It leaves out vibrations and spin–orbit coupling. Our DFT code does the random walk, with harder atomic datasets than a ground state's, at their own cutoff. VASP gives Hartree–Fock and the RPA. Our own scripts choose the supercells, extrapolate in the basis and the k-mesh, and add the parts.", "caveats": ["The error is judged from tests against measurements, the walk's noise and the supercell's shape."]}, "notes": ["Our DFT code calculated the energy by auxiliary-field quantum Monte Carlo (AFQMC) for the structure that r²SCAN relaxed, in a supercell of 14 atoms at one k-point, with a basis made from PBEsol's orbitals. VASP carried it to the infinite crystal by the random-phase approximation (RPA) on Hartree–Fock orbitals.", "The error is judged from tests against measurements, the walk's noise and the supercell's shape. Much of it cancels between two forms of one formula, whose corrections have differed by about 0.02 eV per atom in our runs. The walk had 208 orbitals, and was carried to a complete basis by walking with more for each electron in the same cell. The last part of that way is by a rule that we fitted on smaller crystals and free atoms. It adds 0.35 eV per atom to the crystal's energy, which the free atoms' calculated part largely cancels."], "caution": "Some of these results are doubtful; see the notes after them.", "values": {"cohesive_energy_by_AFQMC_in_eV_per_atom": 6.16, "correction_by_AFQMC_to_the_cohesive_energy_in_eV_per_atom": 0.01, "share_of_the_cohesive_energy_that_comes_from_correlation_in_%": 29}, "structure": {"origin_choice": 2, "cell": {"a": 8.084}, "sites": [["Mg", "8a", 0.125, 0.125, 0.125], ["Al", "16d", 0.5, 0.5, 0.5], ["O", "32e", 0.2636, 0.2636, 0.2636]], "relaxed_in": "r²SCAN", "starting_structure": "a measured one from the Crystallography Open Database"}, "notes_on_the_results": {"notes": ["Cohesive energy by AFQMC: 6.16 ± 0.07 eV per atom, from free atoms that are calculated in the same way, without zero-point motion.", "r²SCAN itself gives 6.15 eV per atom, so the correction by AFQMC is 0.01 ± 0.07.", "That correction is no more than its error, so it doesn't settle whether the two methods disagree.", "On the same structure, Hartree–Fock gives 4.36 eV per atom, and with the RPA's correlation on its orbitals it gives 5.82. The walk adds 0.34 to that, since the RPA overstates the free atoms' correlation more than the crystal's. So correlation gives 29 ± 1% of the cohesive energy."], "on_the_method": {"uncertainty_of_the_calculation": {"cohesive energy": "0.07 eV per atom"}}}, "run_times": {"this_calculation": ["Our DFT code, PBEsol ground state (14 atoms, 3×3×3 k-mesh): 2 s on 4 vCPUs (Intel Xeon).", "Our DFT code, free-projection AFQMC energy with its PBEsol orbitals, 2 runs (14 atoms, 1 k-point, 64 correlated electrons): 24 min (208 orbitals, statistical error of 0.5 meV per atom) and 71 min (384 orbitals, statistical error of 0.6 meV per atom) on 32 vCPUs (Intel Xeon)."]}}